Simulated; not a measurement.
{"formula": "Ca6PtBi2", "space_group": "P-62m", "property": "plasma frequency and Fermi velocity", "method": {"name": "r²SCAN+rVV10", "program": "The DFT code and BoltzTraP2 26.3.1", "known_error": "In our tests on 28 metals, its plasma frequencies missed the measured ones by 13% in the median and were mostly too high, most of all in the magnets Fe and FeSn, at 1.7 and 2.6 times the measured."}, "notes": ["BoltzTraP2 interpolated the bands from 176 irreducible k-points. The sums over the Fermi surface are at 300 K, without spin–orbit coupling. The plasma frequency is Drude's, unscreened. All electrons are taken to have one mean free path λ, which isn't calculated. Correlations that make electrons heavier are left out.", "These are the figures of the magnetic order that is given, and can change much with that order."], "caution": "The crystal's structure or ground state is in some doubt; see the notes after the results.", "structure": {"cell": {"a": 8.337, "c": 4.509}, "sites": [["Ca", "3f", 0.4003, 0, 0], ["Ca", "3g", 0.7592, 0, 0.5], ["Pt", "1a", 0, 0, 0], ["Bi", "2d", "1/3", "2/3", 0.5]], "relaxed_in": "r²SCAN+rVV10", "starting_structure": "a calculated one from the Alexandria database"}, "values": {"plasma_frequency_eV": 1.49, "rms_fermi_velocity_1e5_m_per_s": 2.39, "resistivity_times_mean_free_path_1e-16_ohm_m2": 62.9, "lowest_plasma_frequency_eV": 0.93, "highest_plasma_frequency_eV": 2.22, "resistivity_times_mean_free_path_along_best_axis_1e-16_ohm_m2": 33.1, "resistivity_times_mean_free_path_along_worst_axis_1e-16_ohm_m2": 114, "spin_polarisation_of_current_percent": 8}, "ground_state": {"method": "r²SCAN+rVV10", "program": "dft", "energy_above_hull_meV_per_atom": 50, "magnetic_order": "ferromagnetic", "kind_of_order_is_decided_in_this_method": false}, "notes_on_the_results": {"notes": ["The plasma frequency is 0.93 eV in the ab plane and 2.22 along c, with a root mean square of 1.49.", "The resistivity times λ is 114 × 10⁻¹⁶ Ω m² in the ab plane and 33.1 along c, with a harmonic mean of 62.9.", "The mean plasma frequency is 1.10 eV for the majority spin and 1.01 eV for the minority spin, which add in squares. In these sums the two spins have 0.06 and 0.39 states per eV and atom, with root-mean-square velocities of 4.86 and 1.73 × 10⁵ m/s. With one relaxation time, the current's spin polarisation is 8%, in favour of the majority spin.", "The remaining notes are on the crystal's structure and ground state.", "The magnetic order is undecided, since a rougher run with opposed spins, which are slight within the atomic spheres, ended near or below parallel spins and wasn't followed up. DFT often gives a metal weak moments that the real one lacks, so this one's may not be real."]}, "run_times": {"this_property": ["r²SCAN+rVV10 single point with band energies, 5 runs (9 atoms, 396 k-points, spin-polarised): from 26 s (bands at 42 k-points) to 66 s (bands at 320 k-points) on 16 vCPUs (AMD EPYC), summing to 3.3 min.", "BoltzTraP2, band interpolation and Boltzmann transport, 3 runs (9 atoms, 8 bands): from 3 s (42 irreducible k-points) to 3 s (176 irreducible k-points) on 4 vCPUs (AMD EPYC), summing to 9 s.", "Together these used 53 vCPU-minutes."]}}